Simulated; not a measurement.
{"formula": "GaSnF5", "space_group": "C2/c", "property": "infrared spectrum", "method": {"name": "r²SCAN, from the harmonic vibrations at Γ and the Born charges", "program": "dft", "known_error": "In our tests of r²SCAN on 200 measured infrared and Raman lines of 41 crystals, half of the frequencies were within 1.6% and nine in ten within 7%, soft ones worst, but no intensity was compared with a measurement."}, "notes": ["By symmetry, the optical modes are 8Ag + 10Bg, seen in Raman spectra alone; and 10Au + 11Bu, seen in infrared spectra alone.", "Only a few kinds of bond are examined in naming a mode's motion, so it may also stretch others.", "The lines are at their harmonic, transverse frequencies, and a negative one is imaginary. Stability away from Γ wasn't calculated. Intensities are areas, averaged over directions and for a mole of the formula as it's written. A relative one has the largest as 100, and is null where symmetry forbids the line. Brackets give the direction of the field that is absorbed. Only the main shares of the kinetic energy are given.", "The values leave out spin–orbit coupling.", "The remaining notes are on the crystal's structure and ground state.", "The gap of a halide in r²SCAN is typically 25 to 35% too narrow, by our tests."], "caution": "Some of these results are doubtful; see the notes after them.", "structure": {"cell": {"a": 7.309, "b": 7.459, "c": 7.27, "beta": 98.74}, "sites": [["Ga", "4a", 0, 0, 0], ["Sn", "4e", 0, 0.547, 0.25], ["F", "4e", 0, 0.0852, 0.25], ["F", "8f", 0.082, 0.2308, 0.5953], ["F", "8f", 0.2461, 0.0678, 0.0111]], "relaxed_in": "r²SCAN", "starting_structure": "a calculated one from the Alexandria database"}, "values": {"infrared_active_lines": 21, "strongest_line_cm-1": null, "as_calculated_for_the_unstable_structure": {"strongest_line_cm-1": 500, "its_intensity_km_per_mol": 405, "total_intensity_km_per_mol": 2312, "highest_polar_longitudinal_frequency_cm-1": 595, "lines": [{"frequency_cm-1": -71, "symmetry": "Bg", "relative_intensity": null, "raman_active": true, "kinetic_energy": "F 98%"}, {"frequency_cm-1": 48, "symmetry": "Bu (⊥ b)", "relative_intensity": 14, "raman_active": false, "kinetic_energy": "Sn 37%, F 36%, Ga 26%"}, {"frequency_cm-1": 65, "symmetry": "Bg", "relative_intensity": null, "raman_active": true, "kinetic_energy": "Sn 94%"}, {"frequency_cm-1": 95, "symmetry": "Ag", "relative_intensity": null, "raman_active": true, "kinetic_energy": "Sn 73%, F 27%"}, {"frequency_cm-1": 110, "symmetry": "Bu (⊥ b)", "relative_intensity": 36, "raman_active": false, "kinetic_energy": "Sn 49%, F 41%"}, {"frequency_cm-1": 112, "symmetry": "Bg", "relative_intensity": null, "raman_active": true, "kinetic_energy": "Sn 58%, F 42%"}, {"frequency_cm-1": 114, "symmetry": "Au (∥ b)", "relative_intensity": 1, "raman_active": false, "kinetic_energy": "F 69%, Ga 25%"}, {"frequency_cm-1": 127, "symmetry": "Bu (⊥ b)", "relative_intensity": 15, "raman_active": false, "kinetic_energy": "F 64%, Ga 25%"}, {"frequency_cm-1": 138, "symmetry": "Au (∥ b)", "relative_intensity": 27, "raman_active": false, "kinetic_energy": "F 50%, Sn 29%, Ga 21%"}, {"frequency_cm-1": 139, "symmetry": "Bg", "relative_intensity": null, "raman_active": true, "kinetic_energy": "F 84%, Sn 16%"}, {"frequency_cm-1": 166, "symmetry": "Ag", "relative_intensity": null, "raman_active": true, "kinetic_energy": "F 91%"}, {"frequency_cm-1": 173, "symmetry": "Bu (⊥ b)", "relative_intensity": 3, "raman_active": false, "kinetic_energy": "F 95%"}, {"frequency_cm-1": 179, "symmetry": "Ag", "relative_intensity": null, "raman_active": true, "kinetic_energy": "F 90%"}, {"frequency_cm-1": 193, "symmetry": "Bu (⊥ b)", "relative_intensity": 80, "raman_active": false, "kinetic_energy": "F 53%, Ga 47%"}, {"frequency_cm-1": 193, "symmetry": "Au (∥ b)", "relative_intensity": 5, "raman_active": false, "kinetic_energy": "F 85%"}, {"frequency_cm-1": 203, "symmetry": "Bu (⊥ b)", "relative_intensity": 15, "raman_active": false, "kinetic_energy": "F 79%, Ga 20%"}, {"frequency_cm-1": 213, "symmetry": "Bg", "relative_intensity": null, "raman_active": true, "kinetic_energy": "F 78%, Sn 22%"}, {"frequency_cm-1": 215, "symmetry": "Au (∥ b)", "relative_intensity": 1, "raman_active": false, "kinetic_energy": "F 53%, Ga 37%"}, {"frequency_cm-1": 228, "symmetry": "Au (∥ b)", "relative_intensity": 4, "raman_active": false, "kinetic_energy": "F 78%, Ga 20%"}, {"frequency_cm-1": 238, "symmetry": "Ag", "relative_intensity": null, "raman_active": true, "kinetic_energy": "F 95%"}, {"frequency_cm-1": 266, "symmetry": "Bu (⊥ b)", "relative_intensity": 6, "raman_active": false, "kinetic_energy": "F 56%, Ga 35%"}, {"frequency_cm-1": 266, "symmetry": "Bg", "relative_intensity": null, "raman_active": true, "kinetic_energy": "F 99%"}, {"frequency_cm-1": 286, "symmetry": "Ag", "relative_intensity": null, "raman_active": true, "kinetic_energy": "F 100%"}, {"frequency_cm-1": 301, "symmetry": "Bu (⊥ b)", "relative_intensity": 34, "raman_active": false, "kinetic_energy": "F 57%, Ga 39%"}, {"frequency_cm-1": 305, "symmetry": "Bg", "relative_intensity": null, "raman_active": true, "kinetic_energy": "F 98%"}, {"frequency_cm-1": 312, "symmetry": "Au (∥ b)", "relative_intensity": 0, "raman_active": false, "kinetic_energy": "F 53%, Ga 38%"}, {"frequency_cm-1": 323, "symmetry": "Au (∥ b)", "relative_intensity": 16, "raman_active": false, "kinetic_energy": "F 84%, Ga 16%"}, {"frequency_cm-1": 327, "symmetry": "Ag", "relative_intensity": null, "raman_active": true, "kinetic_energy": "F 100%"}, {"frequency_cm-1": 360, "symmetry": "Au (∥ b)", "relative_intensity": 40, "raman_active": false, "kinetic_energy": "Ga 65%, F 34%", "motion": "stretches Ga–F"}, {"frequency_cm-1": 367, "symmetry": "Bg", "relative_intensity": null, "raman_active": true, "kinetic_energy": "F 98%", "motion": "stretches Ga–F"}, {"frequency_cm-1": 368, "symmetry": "Bg", "relative_intensity": null, "raman_active": true, "kinetic_energy": "F 98%", "motion": "stretches Ga–F"}, {"frequency_cm-1": 370, "symmetry": "Ag", "relative_intensity": null, "raman_active": true, "kinetic_energy": "F 98%", "motion": "stretches Ga–F"}, {"frequency_cm-1": 437, "symmetry": "Bu (⊥ b)", "relative_intensity": 50, "raman_active": false, "kinetic_energy": "F 87%", "motion": "stretches Ga–F"}, {"frequency_cm-1": 473, "symmetry": "Au (∥ b)", "relative_intensity": 90, "raman_active": false, "kinetic_energy": "F 86%", "motion": "stretches Ga–F"}, {"frequency_cm-1": 498, "symmetry": "Bu (⊥ b)", "relative_intensity": 33, "raman_active": false, "kinetic_energy": "F 89%", "motion": "stretches Ga–F"}, {"frequency_cm-1": 500, "symmetry": "Bu (⊥ b)", "relative_intensity": 100, "raman_active": false, "kinetic_energy": "F 76%, Ga 24%", "motion": "stretches Ga–F"}, {"frequency_cm-1": 519, "symmetry": "Au (∥ b)", "relative_intensity": 0, "raman_active": false, "kinetic_energy": "F 75%, Ga 25%", "motion": "stretches Ga–F"}, {"frequency_cm-1": 539, "symmetry": "Ag", "relative_intensity": null, "raman_active": true, "kinetic_energy": "F 99%", "motion": "stretches Ga–F"}, {"frequency_cm-1": 582, "symmetry": "Bg", "relative_intensity": null, "raman_active": true, "kinetic_energy": "F 99%", "motion": "stretches Ga–F"}]}}, "ground_state": {"method": "r²SCAN", "program": "dft", "energy_above_hull_meV_per_atom": 20, "magnetic_order": "none"}, "notes_on_the_results": {"notes": ["The second strongest line, at 473 cm⁻¹, is 90% as strong as the strongest, so a small error could make them change places. No line or strength counts as a value, since the structure is unstable.", "The Born charges, as means over directions and each element's atoms, are 3.41 for Ga, 2.98 for Sn and −1.28 for F. A line's dipole needn't follow from the mean Born charges, since their principal values run from −2.36 to −0.69 for F.", "An imaginary frequency means that in r²SCAN the crystal would distort along that vibration. Moving the atoms along the vibration at 71i cm⁻¹ would lower the space group to P-1.", "The remaining notes are on the crystal's structure and ground state.", "The crystal's relaxation moved far from the starting structure."]}, "run_times": {"this_property": ["r²SCAN DFPT Γ-point phonons, permittivity and Born charges with their ground state (14 atoms, 50 k-points, further k-points of its own for the field's response): 25 s on 16 vCPUs (AMD EPYC)."]}}